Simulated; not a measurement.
{"material": "amorphous Sc₀.₈Si₀.₂O₁.₆ on monolayer WS₂", "family": "amorphous insulators on monolayer channels", "design": {"channel": "WS2", "host": "Sc", "guest": "Si", "share": 0.2, "nitrogen": 0}, "what": "one cell of amorphous Sc₀.₈Si₀.₂O₁.₆", "formula": "Sc32O64Si8", "method": "Quenched from the melt with the learned potential PET-MAD, which also gave the vibrations, and relaxed with its cell in r²SCAN (our DFT code). The gap with vibrations is from one snapshot, so its difference from the gap at rest is noisy. A gap is at Γ. It passes over one filled level for every 20 anions, and up to as many empty ones that are spread over fewer than ten atoms. The number of empty levels that are passed over is 1 in r²SCAN, 0 in HSE06, and in dielectric-dependent PBE0 0 at rest and 0 in the snapshot. So those four gaps may not all end on the same level. With no empty level passed over in each, and the same filled ones, the gaps would be 4.45, 5.67, 6.56 and 6.30 eV. Our DFT code is version 0.2.0, and VASP is version 6.6.1, in our patched build r10. PET-MAD gives forces in two ways, as the gradient of its energy and by a quicker direct prediction, which needn't agree with it. This cell was quenched with the gradient, and the glasses in the method's own check against measurements with the direct forces. The optical permittivity is from r²SCAN in VASP.", "check_against_measurements": {"summary": "This method failed its check, against 20 barriers for holes by photoemission on MoS₂ and WS₂ of one or more layers. A change of insulator was 1.31 eV off (root mean square), where 0.5 was allowed and predicting no change gives 1.28. The values were 1.0 eV off, and the worst, one each of TiO₂ and ZnO, 2.5 eV. Three changes of channel on silica were 0.95 eV off, against 0.57. Six conduction edges by internal photoemission were from 0.4 eV too low to 1.4 eV too high. These figures are from before hydrogen was tethered to the anions in the melt. The channel's gap, which the barrier for electrons subtracts, is unchecked, as are the density, the permittivity and the bonds.", "properties": {}}, "caveats": ["By our own rule, a cell is partly crystallised if its cations' strongest Bragg peak is over half a perfect crystal's. Glassy ones have 0.15 to 0.4 of it, and some lie between.", "The hybrid's gaps of these glasses can miss those of real films by about 2 eV either way. Silica's is 9.9 eV against a measured 8.9 (Afanas'ev and Stesmans, 2000)."], "quench_ps": 13.8, "partly_crystallised": false, "density_g_cm3": 3.532, "optical_permittivity_zz": 3.797, "gap_ev": {"r2scan": 4.515, "hse06": 5.668, "dielectric_dependent_pbe0": 6.562, "dielectric_dependent_pbe0_with_vibrations": 6.3}, "cations": {"Sc": {"anions_around": 6.219, "median_bond_angstrom": 2.131}, "Si": {"anions_around": 4.0, "median_bond_angstrom": 1.634}}, "largest_force_left_ev_angstrom": 0.049, "structure_from_learned_potential": {"lattice_angstrom": [[10.903, 0.0, 0.0], [0.0, 10.903, 0.0], [0.0, 0.0, 10.903]], "sites_fractional": [["Sc", 0.8892, 0.4308, 0.3566], ["O", 0.7048, 0.1096, 0.3766], ["O", 0.0742, 0.19, 0.9055], ["Sc", 0.9212, 0.1897, 0.6516], ["Si", 0.5651, 0.9526, 0.0843], ["O", 0.1349, 0.5813, 0.0536], ["O", 0.5647, 0.8132, 0.1486], ["Si", 0.037, 0.68, 0.6278], ["O", 0.6916, 0.9897, 0.0099], ["O", 0.2841, 0.8702, 0.1951], ["O", 0.0487, 0.1187, 0.5266], ["Si", 0.5922, 0.1772, 0.6915], ["O", 0.3534, 0.9582, 0.645], ["O", 0.1365, 0.9934, 0.7063], ["Sc", 0.7812, 0.436, 0.6748], ["Sc", 0.557, 0.3815, 0.918], ["Si", 0.1199, 0.4754, 0.1588], ["O", 0.7265, 0.7355, 0.4499], ["Sc", 0.1981, 0.5279, 0.4225], ["Sc", 0.5207, 0.8779, 0.6247], ["O", 0.7937, 0.543, 0.2564], ["Sc", 0.362, 0.286, 0.2124], ["Sc", 0.9673, 0.3419, 0.9221], ["O", 0.4863, 0.7022, 0.5601], ["O", 0.8874, 0.044, 0.7656], ["O", 0.261, 0.1643, 0.0947], ["O", 0.1519, 0.7702, 0.6068], ["Sc", 0.6474, 0.4269, 0.208], ["O", 0.7114, 0.8501, 0.6642], ["O", 0.273, 0.3565, 0.4118], ["O", 0.8785, 0.9735, 0.4707], ["O", 0.4495, 0.9288, 0.9936], ["Sc", 0.9243, 0.9088, 0.1248], ["Sc", 0.0356, 0.1752, 0.1181], ["O", 0.8887, 0.0753, 0.1976], ["Si", 0.2696, 0.0674, 0.701], ["O", 0.6283, 0.3099, 0.0706], ["O", 0.0657, 0.2122, 0.2982], ["Sc", 0.2691, 0.9757, 0.0405], ["Sc", 0.1912, 0.1878, 0.4257], ["O", 0.2629, 0.4411, 0.1846], ["Sc", 0.3058, 0.5234, 0.9709], ["Sc", 0.5105, 0.0904, 0.369], ["Sc", 0.4095, 0.7203, 0.2272], ["Si", 0.7766, 0.7414, 0.5908], ["O", 0.2987, 0.0846, 0.8467], ["Sc", 0.3938, 0.3357, 0.556], ["O", 0.3392, 0.1379, 0.3347], ["O", 0.9496, 0.362, 0.7298], ["Sc", 0.424, 0.5923, 0.6965], ["Sc", 0.7365, 0.1695, 0.1256], ["Sc", 0.7554, 0.9317, 0.8347], ["Sc", 0.5109, 0.724, 0.9463], ["O", 0.9252, 0.7695, 0.5877], ["O", 0.5466, 0.9306, 0.445], ["O", 0.2587, 0.6224, 0.801], ["O", 0.179, 0.4019, 0.876], ["O", 0.5546, 0.0618, 0.1843], ["O", 0.7254, 0.2477, 0.6623], ["O", 0.5302, 0.1905, 0.5499], ["O", 0.8788, 0.2755, 0.4874], ["O", 0.5472, 0.6031, 0.297], ["O", 0.2387, 0.6863, 0.3244], ["O", 0.0791, 0.006, 0.0621], ["O", 0.4447, 0.776, 0.7806], ["O", 0.7824, 0.3062, 0.268], ["O", 0.7491, 0.6121, 0.651], ["Sc", 0.6013, 0.5857, 0.4775], ["O", 0.2737, 0.1934, 0.6204], ["O", 0.6949, 0.7298, 0.8943], ["Si", 0.164, 0.8092, 0.2659], ["Si", 0.748, 0.596, 0.9421], ["O", 0.1146, 0.8997, 0.3722], ["O", 0.054, 0.7812, 0.1672], ["O", 0.1744, 0.8515, 0.9124], ["O", 0.5301, 0.3151, 0.3207], ["O", 0.5243, 0.4587, 0.5931], ["O", 0.6066, 0.0381, 0.7366], ["O", 0.8896, 0.6005, 0.9827], ["O", 0.6533, 0.5736, 0.0603], ["O", 0.2841, 0.4859, 0.605], ["O", 0.0593, 0.4998, 0.2948], ["Sc", 0.9125, 0.1328, 0.3755], ["Sc", 0.6839, 0.2774, 0.452], ["O", 0.0223, 0.6354, 0.7684], ["O", 0.3926, 0.3563, 0.0054], ["O", 0.7916, 0.8446, 0.2339], ["O", 0.0518, 0.5551, 0.5466], ["Sc", 0.0382, 0.7087, 0.9602], ["O", 0.8656, 0.2248, 0.0113], ["Sc", 0.1444, 0.4881, 0.7267], ["Sc", 0.7285, 0.9217, 0.389], ["Sc", 0.0398, 0.0042, 0.8735], ["Sc", 0.7025, 0.6897, 0.2156], ["O", 0.5129, 0.2665, 0.78], ["O", 0.3848, 0.6598, 0.066], ["O", 0.9178, 0.8666, 0.9391], ["O", 0.7309, 0.4695, 0.8565], ["Sc", 0.2607, 0.2428, 0.9298], ["O", 0.4785, 0.5451, 0.8696], ["O", 0.7417, 0.4542, 0.4788], ["Sc", 0.2614, 0.8127, 0.7581], ["Sc", 0.0446, 0.9311, 0.5356], ["O", 0.0435, 0.3666, 0.0935]]}, "structure_after_r2scan": {"lattice_angstrom": [[10.952, -0.061, -0.168], [-0.061, 11.022, -0.068], [-0.168, -0.068, 10.469]], "sites_fractional": [["Sc", 0.8935, 0.4093, 0.3609], ["O", 0.6903, 0.1045, 0.4227], ["O", 0.0544, 0.1811, 0.8395], ["Sc", 0.9378, 0.1876, 0.6834], ["Si", 0.5785, 0.9489, 0.0893], ["O", 0.1137, 0.545, 0.0241], ["O", 0.5776, 0.8111, 0.1558], ["Si", 0.0262, 0.6745, 0.6175], ["O", 0.696, 0.9974, 0.0089], ["O", 0.3016, 0.8787, 0.2013], ["O", 0.0299, 0.1109, 0.532], ["Si", 0.5807, 0.1804, 0.7147], ["O", 0.3497, 0.9606, 0.6343], ["O", 0.1354, 0.9772, 0.6961], ["Sc", 0.7984, 0.4394, 0.6705], ["Sc", 0.5745, 0.4069, 0.9214], ["Si", 0.1326, 0.4689, 0.1557], ["O", 0.7144, 0.736, 0.4267], ["Sc", 0.1952, 0.5319, 0.4098], ["Sc", 0.5109, 0.8718, 0.6159], ["O", 0.7963, 0.5182, 0.2493], ["Sc", 0.3505, 0.2996, 0.2213], ["Sc", 0.0229, 0.3346, 0.9226], ["O", 0.4775, 0.6973, 0.5457], ["O", 0.8847, 0.0278, 0.7559], ["O", 0.3245, 0.1613, 0.0859], ["O", 0.1423, 0.7604, 0.5907], ["Sc", 0.6426, 0.4161, 0.2211], ["O", 0.7019, 0.8518, 0.6481], ["O", 0.2538, 0.3522, 0.3975], ["O", 0.8683, 0.9565, 0.4451], ["O", 0.4605, 0.9285, 0.9945], ["Sc", 0.9434, 0.9068, 0.1405], ["Sc", 0.0253, 0.1771, 0.1465], ["O", 0.8821, 0.0715, 0.2075], ["Si", 0.2617, 0.0619, 0.6945], ["O", 0.6461, 0.3128, 0.0642], ["O", 0.0247, 0.2438, 0.3263], ["Sc", 0.2838, 0.9848, 0.039], ["Sc", 0.1717, 0.1862, 0.4317], ["O", 0.274, 0.4866, 0.205], ["Sc", 0.3123, 0.5283, 0.973], ["Sc", 0.4943, 0.0865, 0.3777], ["Sc", 0.4208, 0.721, 0.2394], ["Si", 0.7685, 0.745, 0.5737], ["O", 0.2898, 0.0778, 0.8474], ["Sc", 0.3851, 0.3324, 0.5388], ["O", 0.3228, 0.1412, 0.3435], ["O", 0.9647, 0.3844, 0.7456], ["Sc", 0.411, 0.5928, 0.686], ["Sc", 0.7468, 0.1716, 0.1127], ["Sc", 0.7518, 0.93, 0.83], ["Sc", 0.5084, 0.7299, 0.945], ["O", 0.9171, 0.7665, 0.5761], ["O", 0.5277, 0.9197, 0.429], ["O", 0.2511, 0.6215, 0.7989], ["O", 0.214, 0.3808, 0.8596], ["O", 0.584, 0.0475, 0.2061], ["O", 0.7042, 0.2664, 0.6955], ["O", 0.5129, 0.1913, 0.569], ["O", 0.8661, 0.2827, 0.5253], ["O", 0.5522, 0.5882, 0.2882], ["O", 0.2458, 0.7004, 0.3355], ["O", 0.0932, 0.0283, 0.0674], ["O", 0.4343, 0.7757, 0.7727], ["O", 0.7687, 0.2826, 0.2851], ["O", 0.7431, 0.6152, 0.6335], ["Sc", 0.5987, 0.5785, 0.4781], ["O", 0.2606, 0.1905, 0.6175], ["O", 0.6894, 0.7427, 0.8855], ["Si", 0.1808, 0.8181, 0.2651], ["Si", 0.7457, 0.6137, 0.9382], ["O", 0.1111, 0.9147, 0.3552], ["O", 0.0783, 0.7763, 0.1546], ["O", 0.173, 0.8516, 0.9121], ["O", 0.5131, 0.3107, 0.3363], ["O", 0.511, 0.455, 0.5904], ["O", 0.6049, 0.0412, 0.7482], ["O", 0.8761, 0.6343, 0.0068], ["O", 0.6436, 0.5788, 0.0476], ["O", 0.2734, 0.4853, 0.5916], ["O", 0.0516, 0.4947, 0.2795], ["Sc", 0.8812, 0.1343, 0.3971], ["Sc", 0.6692, 0.2757, 0.4772], ["O", 0.0157, 0.6386, 0.7656], ["O", 0.4141, 0.3814, 0.0339], ["O", 0.8059, 0.8316, 0.2206], ["O", 0.0363, 0.5478, 0.5358], ["Sc", 0.0367, 0.7105, 0.962], ["O", 0.8969, 0.2451, 0.029], ["Sc", 0.1422, 0.4866, 0.7237], ["Sc", 0.7079, 0.9229, 0.3597], ["Sc", 0.0434, 0.9974, 0.8719], ["Sc", 0.7199, 0.6755, 0.2136], ["O", 0.4955, 0.258, 0.8143], ["O", 0.3802, 0.6746, 0.0647], ["O", 0.9243, 0.8726, 0.9476], ["O", 0.734, 0.4909, 0.8472], ["Sc", 0.3326, 0.2468, 0.9198], ["O", 0.4715, 0.5498, 0.8635], ["O", 0.732, 0.4483, 0.4711], ["Sc", 0.2516, 0.8118, 0.7502], ["Sc", 0.0301, 0.9243, 0.5241], ["O", 0.1256, 0.3283, 0.1024]]}, "run_times": ["r²SCAN and HSE06 on the channel in our DFT code, 2 runs (3 to 12 atoms): 22 to 28 s each on 16 vCPUs (AMD EPYC, Intel Xeon).", "melt and quench of the film with PET-MAD, 16 runs (129 atoms): 1,829 to 2,538 s each on 4 vCPUs (AMD EPYC).", "relaxation of the sheet on the film with PET-MAD and D3, 16 runs (165 atoms): 393 to 1,036 s each on 4 vCPUs (AMD EPYC).", "r²SCAN+rVV10 relaxation of the stack in our DFT code, 16 runs (165 atoms): 64 to 180 s each on 16 vCPUs (AMD EPYC, Intel Xeon).", "melt, quench and vibrations of the glass with PET-MAD, on its energy's gradient, 6 runs (104 atoms): 3,682 to 3,884 s each on 4 vCPUs (AMD EPYC).", "r²SCAN relaxation of the glass in our DFT code, 6 runs (104 atoms): 75 to 709 s each on 16 vCPUs (AMD EPYC, Intel Xeon).", "levels of the glass in our DFT code, once with HSE06 and twice with dielectric-dependent PBE0, 6 runs (104 atoms): 273 to 577 s each on 16 vCPUs (AMD EPYC, Intel Xeon)."]}